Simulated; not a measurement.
{"formula": "CrVS3", "space_group": "P2_1/m", "property": "electric field gradients and quadrupole couplings", "method": {"name": "r²SCAN", "program": "dft", "known_error": "In our tests on 74 crystals, none a known magnet or with a U, 83 quadrupole couplings lay typically 10% from the measured ones, but small ones can be far off, and in four salts with nearly degenerate d orbitals Fe's Mössbauer splittings were mostly 1.6 to 3 times too large."}, "notes": ["The gradients are for atoms at rest. Vzz is the tensor's principal value of largest size. A coupling is the size of eQVzz/h, for the isotope's tabulated quadrupole moment Q (Stone, IAEA, INDC(NDS)-0833, 2021). A site's number counts its element's sites in the structure's order.", "The gradients are those of the magnetic state, whose order, uneven filling of the orbitals or slight distortion can give a site a gradient or an asymmetry that the structure's symmetry forbids. Where it makes a site's atoms differ, the largest is given. An NQR line leaves out the hyperfine field of that order, which would split it.", "The remaining notes are on the crystal's structure and ground state.", "r²SCAN can choose the wrong magnetic order, or give one to a crystal that really has none."], "caution": "The crystal's structure or ground state is in some doubt; see the notes after the results.", "structure": {"cell": {"a": 6.064, "b": 3.474, "c": 8.559, "beta": 104.83}, "sites": [["Cr", "2e", 0.2362, 0.25, 0.4884], ["V", "2e", 0.3805, 0.25, 0.8586], ["S", "2e", 0.5352, 0.25, 0.3413], ["S", "2e", 0.7523, 0.25, 1.0028], ["S", "2e", 0.9859, 0.25, 0.6616]], "relaxed_in": "r²SCAN", "starting_structure": "a calculated one from the Alexandria database"}, "values": {"sites": {"Cr": {"Vzz_1e21_V_per_m2": -0.41, "asymmetry": 0.39, "isotope": "53Cr", "quadrupole_coupling_size_MHz": 1.47, "highest_NQR_line_MHz": 0.756}, "V": {"Vzz_1e21_V_per_m2": 2.61, "asymmetry": 0.65, "Vzz_axis": "at 29° to its shortest bond (to S)", "isotope": "51V", "quadrupole_coupling_size_MHz": 3.28, "highest_NQR_line_MHz": 0.672}, "S1": {"Vzz_1e21_V_per_m2": -1.67, "asymmetry": 0.52, "isotope": "33S", "quadrupole_coupling_size_MHz": 2.8, "highest_NQR_line_MHz": 1.46}, "S2": {"Vzz_1e21_V_per_m2": -3.62, "asymmetry": 0.03, "isotope": "33S", "quadrupole_coupling_size_MHz": 6.08, "highest_NQR_line_MHz": 3.04}, "S3": {"Vzz_1e21_V_per_m2": 1.93, "asymmetry": 0.6, "isotope": "33S", "quadrupole_coupling_size_MHz": 3.24, "highest_NQR_line_MHz": 1.71}}}, "ground_state": {"method": "r²SCAN", "program": "dft", "energy_above_hull_meV_per_atom": 11, "magnetic_order": "antiferromagnetic"}, "notes_on_the_results": {"notes": ["By Löwdin's projections, V's d orbitals hold 3.72 electrons, and dxy + dx²−y² − (dxz + dyz)/2 − dz² is +0.20, with z along the axis of Vzz. These counts move charge from anions to cations, so they compare only between sites with like neighbours, and to about 0.03 electron. A positive imbalance makes Vzz more positive, but uneven p orbitals, which aren't counted, often outweigh it.", "The remaining notes are on the crystal's structure and ground state.", "Without a U, the gap in r²SCAN of a compound with moments on an open d shell can be several times too narrow."]}, "run_times": {"this_property": ["r²SCAN single point with electric field gradients (20 atoms, 120 k-points, spin-polarised): 24 s on 16 vCPUs (AMD EPYC).", "r²SCAN single point (20 atoms, 120 k-points, spin-polarised): 22 s on 16 vCPUs (AMD EPYC).", "Together these used 12 vCPU-minutes."]}}